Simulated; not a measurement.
{"formula": "PSeBr", "space_group": "P2_1/c", "property": "effective masses", "method": {"name": "r²SCAN+rVV10 without spin–orbit coupling or phonons, as the bare bands' conductivity masses, averaged over each edge's carriers at 300 K", "program": "The DFT code and BoltzTraP2 26.3.1", "known_error": "In our tests against HSE06 with spin–orbit coupling, r²SCAN's mean masses were 8% off for the electrons of 12 semiconductors and 13% off for the holes of nine, which were mostly too light."}, "notes": ["A carrier's mass is the harmonic mean over directions.", "The distance to the next band is the least at one k-point, among the states within 0.1 eV of the edge.", "Coordinates of k are in the reciprocal axes of the conventional cell.", "The remaining notes are on the crystal's structure and ground state.", "The gap in r²SCAN+rVV10 is typically 20 to 30% too narrow, by our tests."], "caution": "The crystal's structure or ground state is in some doubt; see the notes after the results.", "values": {"electron_mass_mₑ": 1.1, "electron_masses_by_direction_mₑ": {"at 8° from a": 0.79, "along b": 1.0, "at 8° from the normal to the ab plane": 2.8}, "electron_density_of_states_mass_mₑ": 1.2, "effective_density_of_conduction_states_at_300_K_per_cm3": 3.2e+19, "conduction_bottom_at": "zone-boundary point k = (0.5, 0, 0)", "distance_to_the_next_conduction_band_eV": 0.1, "hole_mass_mₑ": 1.8, "hole_masses_by_direction_mₑ": {"at 21° from the normal to the bc plane": 0.86, "along [10−1]": 3.2, "along b": 4.5}, "hole_density_of_states_mass_mₑ": 2.6, "effective_density_of_valence_states_at_300_K_per_cm3": 1e+20, "valence_top_at": "Γ", "distance_to_the_next_valence_band_eV": 0.22}, "structure": {"cell": {"a": 8.525, "b": 4.321, "c": 12.028, "beta": 131.69}, "sites": [["P", "4e", 0.2153, 0.3132, 0.3682], ["Se", "4e", 0.0883, 0.543, 0.6856], ["Br", "4e", 0.3436, 0.0349, 0.5769]], "relaxed_in": "r²SCAN+rVV10", "starting_structure": "a calculated one, made by putting other elements into a structure from the Materials Project or the Crystallography Open Database and relaxing it with the learned potential PET-OMat"}, "ground_state": {"method": "r²SCAN+rVV10", "program": "dft", "energy_above_hull_meV_per_atom": 17, "magnetic_order": "none"}, "notes_on_the_results": {"notes": ["The remaining notes are on the crystal's structure and ground state.", "The crystal's relaxation moved far from the starting structure."]}, "run_times": {"this_property": ["r²SCAN+rVV10 single point with band energies, 5 runs (12 atoms, 36 k-points): from 6 s (bands at 52 k-points) to 31 s (bands at 320 k-points) on 16 vCPUs (Intel Xeon), summing to 91 s.", "r²SCAN+rVV10 single point with band energies (12 atoms, 36 k-points, bands at 19 k-points): 17 s on 4 vCPUs (Intel Xeon).", "BoltzTraP2, band interpolation and Boltzmann transport (12 atoms, 5 bands, 577 irreducible k-points): 22 s on 4 vCPUs (AMD EPYC).", "Together these used 27 vCPU-minutes."]}}